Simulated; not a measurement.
{"material": "amorphous TiO₂", "defect": "Cl in place of O", "method": "These results are calculated by density functional theory, in the hybrid HSE06 unless a key names another functional. The film is modelled by 6 periodic cells, with no surface, which were chosen from 8 for a low energy and a wide gap. First the learned potential PET-MAD-S 1.6 quenched them from the melt at about 50 K/ps, with springs to keep hot anions from pairing. r²SCAN then aged each by keeping whichever of over 100 local disturbances lowered it, and r²SCAN+rVV10 relaxed it to zero stress. Plain r²SCAN then relaxed its atoms once more. Each site is a random O atom of a cell. The film only relaxes about the defect, and isn't melted or annealed with it, so an impurity that was there during growth may be bonded otherwise. Our plane-wave PAW DFT code relaxed each charge at fixed volume and spin, first in r²SCAN (500 eV) from distorted starts and from the neighbouring charges' structures, and then in HSE06 (450 eV) from the best of those, at Γ. Spin–orbit coupling and zero-point motion are left out. Charged cells have Kumagai and Oba's correction, and vertical levels that of Gake et al., both in our own code, with the film's dielectric constants from perturbation theory in r²SCAN, at Γ in one to three of its cells.", "known_error": "In our tests, mostly on vacancies, H and main-group guests in oxides and nitrides, a site's thermodynamic level in HSE06 moved by 0.05 eV in VASP at the same structures (root mean square), by 0.2 in a cell four times as large, and by 0.2 with 60% more starts, which moved a mean of six sites by 0.1. Most hardly moved, and a few by 1 eV or more. Those starts moved HSE06's vertical levels by 0.4 eV, and formation energies in both HSE06 and r²SCAN by 0.2, apart from two sites in Si₃N₄. Where we compared them, HSE06's gaps of such cells lay from about 1.5 eV under measured ones (SiO₂ and AlN) to about 1 over (Nb₂O₅), so whether a level near an edge is in a real film's gap isn't settled.", "check_against_measurements": "In HSE06, eleven vertical levels in amorphous oxides were 0.9 eV from measured absorption, photoemission and detrapping energies (root mean square), which misses our bar of 0.6, though an absorption also has the attraction that these leave out. The error in a change was 1.2 eV, against 2.1 for predicting none. HSE06's thermodynamic levels in two silicate glasses failed against redox potentials in melts: under 80% of pairs were in order, and changes were worse than predicting none. A melt compensates each charge and these cells don't, and the errors follow the defect's charge, by about 1 eV for each unit.", "definitions": "A level is the Fermi level at which two relaxed charges are equal in energy, whatever barrier lies between them. A vertical level keeps the atoms of its first charge, and has no attraction between electron and hole. Each method's edges are its own highest filled and lowest empty levels of the same cell with nothing added. They can be tail states, and they and the film's own traps can lie on the miscoordinated atoms that a fast quench leaves. U is the level at which a charge gains an electron less that at which it loses one. It is given only at sites where every carrier is on or beside the defect, so its mean needn't be the difference of the mean levels. A carrier counts as spread if under about half of it lies in a sphere of 15 atoms' volume. So small a cell can't hold a shallow, hydrogen-like state. A state with no unpaired electron is spin-restricted. Each method has its own state of each charge, which is the lowest that it found, except that one with a spread carrier has to be 0.7 eV lower to count, and one with a carrier trapped elsewhere 0.5 eV. Charges that weren't tried can be lower, as the film itself can trap further carriers. A bond is any contact within 0.45 Å of the covalent radii's sum that no third atom bridges at over 80°. Formation energies have the Fermi level at the method's own valence edge, and exchange atoms with Cl₂ molecules and O₂ molecules. They leave out what the glass itself gained, where undoing the defect shows a gain. An atom's spin or share is that in its Voronoi cell.", "charges_tried": ["+1", "0", "−1"], "site": "2 of 6", "place_angstrom": [6.6, 2.62, 6.76], "bonds_of_the_O_that_was_there_in_r2scan": "Ti at 1.86, Ti at 1.92, Ti at 2.02 Å", "the_host_cells_atoms_by_number_of_bonds_in_r2scan": {"O": {"2": 16, "3": 46, "4": 10}, "Ti": {"5": 8, "6": 26, "7": 2}}, "structure_before_relaxing_made_from_the_r2scan_host": {"lattice_angstrom": [[10.793, -0.065, -0.27], [-0.067, 10.968, -0.284], [-0.276, -0.288, 10.715]], "positions_angstrom": {"O1": [7.68, 6.9, 1.8], "O2": [7.91, 8.21, 5.47], "O3": [10.62, 1.47, -0.19], "O4": [2.48, 8.18, 9.56], "O5": [7.06, 0.1, 5.81], "O6": [9.34, 9.24, 10.44], "O7": [0.48, 2.34, 2.52], "O8": [8.64, 2.74, 4.87], "O9": [9.69, 10.28, 5.7], "O10": [10.11, 0.92, 4.14], "O11": [2.57, 9.88, 7.36], "O12": [8.84, 8.46, 7.78], "O13": [8.07, 4.98, 10.7], "O14": [4.33, 8.24, 6.93], "O15": [4.32, 9.82, 9.29], "O16": [4.97, 2.05, 4.67], "O17": [9.86, 8.01, 3.84], "O18": [8.25, 10.81, 8.24], "O19": [2.88, 0.3, 4.16], "O20": [3.62, 3.24, 7.32], "O21": [2.43, 6.11, 8.13], "O22": [8.29, 9.58, 2.93], "O23": [10.29, 6.23, 5.7], "O24": [3.7, 8.66, 4.06], "O25": [3.19, 6.56, 1.28], "O26": [7.42, 1.4, 3.32], "O27": [0.3, 3.58, 5.52], "O28": [8.16, 3.48, 1.76], "O29": [2.38, 2.29, 10.95], "O30": [8.43, 4.74, 6.47], "O31": [1.12, 6.57, 0.01], "O32": [5.7, 4.17, 8.3], "O33": [7.05, 7.51, 9.61], "O34": [1.03, 5.68, 3.93], "O35": [1.36, 1.11, 6.26], "O36": [6.39, 9.19, 7.71], "O37": [5.96, 7.65, 3.84], "O38": [5.81, 10.2, 2.46], "O39": [5.01, 2.38, 9.98], "O40": [9.69, 2.17, 7.36], "O41": [9.18, 0.67, 1.75], "O42": [7.97, 2.4, 9.58], "O43": [7.0, 10.34, -0.1], "O44": [4.77, 6.48, 9.31], "O45": [5.75, 0.61, 8.55], "O46": [2.72, 3.16, 4.46], "O47": [0.59, 8.34, 7.14], "O48": [8.39, 5.83, 3.86], "O49": [1.73, 4.38, 1.92], "O50": [5.93, 4.85, 0.42], "O51": [4.22, 0.58, 0.74], "O52": [0.42, 10.17, 2.49], "O53": [2.4, 7.18, 5.72], "O54": [1.58, -0.3, 0.36], "O55": [0.13, 0.1, 8.54], "O56": [4.55, 3.57, 2.22], "O57": [5.46, 7.79, 1.02], "O58": [10.3, 5.99, 1.4], "O59": [1.02, 9.45, 4.84], "O60": [9.71, 6.04, 8.53], "O61": [3.93, 5.65, 4.1], "O62": [3.25, 9.34, 1.69], "O63": [4.84, 5.87, 6.65], "O64": [3.21, 4.57, 9.9], "O65": [4.19, 0.79, 6.79], "O66": [9.92, 4.03, 3.16], "O67": [1.45, 7.81, 3.03], "O68": [10.62, 3.69, 10.07], "O69": [6.11, 4.32, 4.86], "O70": [7.11, 6.44, 7.26], "O71": [6.73, 1.64, 0.95], "Ti72": [6.8, 1.71, 5.08], "Ti73": [9.37, 1.26, 8.88], "Ti74": [3.12, 1.49, 5.43], "Ti75": [2.88, 6.72, -0.52], "Ti76": [1.0, 2.9, 0.78], "Ti77": [0.69, 7.38, 4.84], "Ti78": [9.46, 4.66, 4.98], "Ti79": [4.55, 10.14, 7.52], "Ti80": [5.34, 11.38, 10.14], "Ti81": [0.75, 10.3, 6.89], "Ti82": [3.88, 4.9, 8.06], "Ti83": [4.17, 7.09, 5.09], "Ti84": [10.0, 9.93, 3.7], "Ti85": [7.85, 7.73, 3.62], "Ti86": [5.73, 7.37, 8.01], "Ti87": [4.15, 3.65, 0.41], "Ti88": [9.19, 2.19, 3.0], "Ti89": [4.51, 3.84, 3.96], "Ti90": [1.5, 6.31, 1.97], "Ti91": [8.02, 9.75, 6.44], "Ti92": [6.54, 4.63, 6.6], "Ti93": [3.15, 10.07, -0.01], "Ti94": [9.02, 6.75, 7.08], "Ti95": [10.62, 10.78, 0.53], "Ti96": [1.13, 3.84, 3.64], "Ti97": [7.22, 3.37, 0.14], "Ti98": [9.9, 5.3, 10.18], "Ti99": [4.94, 8.68, 2.54], "Ti100": [7.38, 0.04, 2.01], "Ti101": [5.18, 2.3, 7.91], "Ti102": [2.29, 7.95, 7.55], "Ti103": [6.54, 6.63, 0.21], "Ti104": [10.45, 1.89, 5.76], "Ti105": [2.18, 9.62, 3.31], "Ti106": [7.88, 9.18, 9.34], "Ti107": [8.73, 5.3, 2.02], "Cl108": [6.6, 2.62, 6.76]}}, "gap_in_hse06_ev": 4.27, "gap_in_r2scan_ev": 3.01, "levels": [{"charges": "+1/0", "above_valence_edge_in_hse06_ev": 3.5, "below_conduction_edge_in_hse06_ev": 0.77, "above_valence_edge_in_r2scan_ev": 2.85, "notes_on_hse06": ["Here the spin changes on the atoms beside the Cl, and hardly on the Cl itself."]}, {"charges": "0/−1", "above_valence_edge_in_hse06_ev": 3.59, "below_conduction_edge_in_hse06_ev": 0.69, "above_valence_edge_in_r2scan_ev": 2.81, "notes_on_hse06": ["Here the spin changes on the atoms beside the Cl, and hardly on the Cl itself."]}], "vertical_levels": [{"from_charge": "0", "to_charge": "+1", "above_valence_edge_in_hse06_ev": 2.48, "below_conduction_edge_in_hse06_ev": 1.79}, {"from_charge": "−1", "to_charge": "0", "above_valence_edge_in_hse06_ev": 2.53, "below_conduction_edge_in_hse06_ev": 1.74}], "u_by_charge_in_hse06_ev": {"0": 0.08}, "states_in_hse06": [{"charge": "+1", "unpaired_electrons": 0, "lowest_of_the_charges_tried_at_fermi_levels": "below 3.50 eV", "formation_energy_in_hse06_ev": -0.78, "formation_energy_in_r2scan_ev": -0.07, "correction_included_in_hse06_ev": 0.13, "bonds_of_the_added_Cl": "Ti at 2.36, Ti at 2.52, Ti at 2.65 Å", "unpaired_electrons_tried_in_either_method": [0], "starts": {"HSE06": 1, "r²SCAN": 9}, "largest_force_ev_per_angstrom": 0.047, "relaxed_positions_of_atoms_that_moved_over_0.15_angstrom": {"O2": [8.0, 8.01, 5.5], "O5": [6.68, -0.49, 5.78], "O8": [8.95, 2.89, 4.83], "O16": [4.84, 1.98, 4.55], "O20": [3.5, 3.21, 7.46], "O26": [7.5, 1.35, 3.49], "O27": [0.43, 3.71, 5.52], "O30": [8.42, 4.87, 6.31], "O32": [5.71, 4.03, 8.12], "O37": [6.06, 7.77, 3.77], "O38": [5.78, 10.47, 2.76], "O47": [0.59, 8.42, 7.31], "Ti72": [6.18, 0.72, 4.51], "Ti78": [9.57, 4.73, 4.89], "Ti83": [4.01, 7.08, 5.17], "Ti91": [7.98, 9.59, 6.43], "Ti99": [4.99, 8.78, 2.65], "Ti101": [5.04, 2.25, 7.95], "Ti104": [10.47, 2.05, 5.75], "Cl108": [6.94, 2.24, 6.55]}}, {"charge": "0", "unpaired_electrons": 1, "carriers": "on or beside the defect", "lowest_of_the_charges_tried_at_fermi_levels": "above 3.50 eV and below 3.59 eV", "formation_energy_in_hse06_ev": 2.73, "formation_energy_in_r2scan_ev": 2.78, "bonds_of_the_added_Cl": "Ti at 2.37, Ti at 2.53, Ti at 2.63 Å", "atoms_with_most_spin": [{"atom": "Ti101", "spin": 0.81, "from_the_added_atom_angstrom": 2.4, "bonds": "O at 1.91, O at 2.00, O at 2.00, O at 2.12, O at 2.17, Cl at 2.37 Å"}], "other_minima": [{"uncorrected_energy_over_this_in_hse06_ev": 0.07, "unpaired_electrons": 1}], "unpaired_electrons_tried_in_either_method": [1], "starts": {"HSE06": 2, "r²SCAN": 12}, "largest_force_ev_per_angstrom": 0.031, "relaxed_positions_of_atoms_that_moved_over_0.15_angstrom": {"O2": [8.02, 8.0, 5.51], "O5": [6.72, -0.47, 5.79], "O8": [8.96, 2.9, 4.83], "O13": [8.18, 4.82, 10.7], "O16": [4.85, 2.0, 4.56], "O20": [3.45, 3.22, 7.12], "O26": [7.52, 1.36, 3.52], "O27": [0.44, 3.71, 5.51], "O30": [8.41, 4.9, 6.29], "O32": [5.63, 4.12, 8.09], "O37": [6.07, 7.79, 3.79], "O38": [5.78, 10.5, 2.8], "O47": [0.57, 8.42, 7.32], "O57": [5.47, 7.99, 1.15], "Ti72": [6.19, 0.76, 4.56], "Ti78": [9.57, 4.74, 4.88], "Ti82": [3.82, 4.78, 7.95], "Ti83": [4.01, 7.09, 5.17], "Ti91": [7.99, 9.59, 6.44], "Ti99": [4.99, 8.82, 2.69], "Ti101": [5.01, 2.23, 7.91], "Ti103": [6.43, 6.74, 0.28], "Ti104": [10.48, 2.05, 5.74], "Cl108": [6.95, 2.27, 6.57]}}, {"charge": "−1", "unpaired_electrons": 2, "carriers": "on or beside the defect", "lowest_of_the_charges_tried_at_fermi_levels": "above 3.59 eV", "formation_energy_in_hse06_ev": 6.31, "formation_energy_in_r2scan_ev": 5.59, "correction_included_in_hse06_ev": -0.09, "bonds_of_the_added_Cl": "Ti at 2.35, Ti at 2.53, Ti at 2.56 Å", "atoms_with_most_spin": [{"atom": "Ti72", "spin": 0.88, "from_the_added_atom_angstrom": 2.6, "bonds": "O at 1.88, O at 1.91, O at 1.95, O at 2.12, Cl at 2.56, O at 2.59 Å"}, {"atom": "Ti101", "spin": 0.81, "from_the_added_atom_angstrom": 2.3, "bonds": "O at 1.91, O at 1.99, O at 2.00, O at 2.15, O at 2.16, Cl at 2.35 Å"}], "other_minima": [{"uncorrected_energy_over_this_in_hse06_ev": -0.09, "unpaired_electrons": 2, "carriers": "some trapped elsewhere in the film"}, {"uncorrected_energy_over_this_in_hse06_ev": 0.3, "unpaired_electrons": 2, "carriers": "some trapped elsewhere in the film"}, {"uncorrected_energy_over_this_in_hse06_ev": 0.35, "unpaired_electrons": 0, "carriers": "some trapped elsewhere in the film"}], "unpaired_electrons_tried_in_either_method": [0, 2], "starts": {"HSE06": 4, "r²SCAN": 24}, "largest_force_ev_per_angstrom": 0.021, "relaxed_positions_of_atoms_that_moved_over_0.15_angstrom": {"O2": [8.07, 7.95, 5.53], "O5": [6.76, -0.59, 5.89], "O7": [0.79, 2.26, 2.44], "O8": [8.9, 2.91, 4.9], "O12": [8.79, 8.35, 7.89], "O13": [8.19, 4.77, 10.69], "O16": [4.78, 2.13, 4.58], "O20": [3.42, 3.2, 7.13], "O26": [7.42, 1.36, 3.49], "O27": [0.43, 3.68, 5.48], "O28": [8.02, 3.49, 1.87], "O29": [2.51, 2.33, 10.89], "O30": [8.41, 4.92, 6.26], "O32": [5.6, 4.12, 8.07], "O33": [7.1, 7.47, 9.77], "O36": [6.37, 9.1, 7.91], "O37": [6.07, 7.76, 3.82], "O38": [5.78, 10.43, 2.78], "O42": [8.01, 2.27, 9.67], "O44": [4.76, 6.58, 9.44], "O47": [0.59, 8.44, 7.34], "O48": [8.52, 5.83, 3.76], "O57": [5.48, 7.97, 1.16], "O65": [4.25, 0.69, 6.6], "O66": [9.98, 3.96, 3.03], "O69": [6.01, 4.46, 4.85], "O70": [7.07, 6.39, 7.41], "Ti72": [6.06, 0.73, 4.75], "Ti76": [1.14, 2.88, 0.71], "Ti77": [0.68, 7.32, 4.68], "Ti78": [9.61, 4.71, 4.86], "Ti82": [3.8, 4.78, 7.93], "Ti83": [4.02, 7.11, 5.17], "Ti87": [4.27, 3.74, 0.37], "Ti88": [9.02, 2.21, 3.15], "Ti91": [8.03, 9.58, 6.49], "Ti92": [6.52, 4.76, 6.51], "Ti96": [1.15, 3.76, 3.5], "Ti99": [4.99, 8.82, 2.7], "Ti101": [4.99, 2.23, 7.91], "Ti103": [6.44, 6.74, 0.3], "Ti104": [10.48, 2.04, 5.73], "Cl108": [6.94, 2.27, 6.6]}}]}